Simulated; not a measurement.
{"property": "XPS core-level shifts at a defect", "host": "hafnon, HfSiO₄", "formula": "HfSiO4", "space_group": "I4_1/amd", "defect": "F on a site of O next to a vacancy of Hf", "symbol": "F_O–v_Hf(-3)", "charge": -3, "series": ["Core-level shifts of F in hafnon, HfSiO₄", "Core-level shifts of the host's atoms around a guest on a site of O next to a vacancy of Hf in hafnon, HfSiO₄"], "method": "Every value is calculated by DFT, and not measured, in the plane-wave PAW program VASP 6.6.1. The cell has 180 sites, on a lattice from r²SCAN in our DFT code, with one mean-value k-point, a cutoff of 410 eV and the PAW files F, Hf_sv_GW, O and Si_GW. The start is the lowest state of this charge in an earlier search of many sites, shapes and spins, in r²SCAN and HSE06. Its relaxation is in the meta-GGA r²SCAN, as a closed shell. That state's bonds, charges and core levels are used to choose at most three atoms, within 5.5 Å of the defect. On that structure, r²SCAN, the screened hybrid HSE06 and the GGA PBEsol give each one's binding energy as the difference of two total energies (ΔSCF), without and with a whole core hole. Its electron leaves the cell, the valence electrons relax, and the atoms and the other core electrons are held. The hole has no spin, and there is no spin–orbit coupling. Such an energy holds a constant of the PAW file, so only its shift is given, from a reference in the same supercell. Our own code aligns each cell with the perfect one by its far atoms' core levels, and takes out the potential of a charged defect's images, as Kumagai and Oba's point charges (Phys. Rev. B 89, 195205) in the crystal's calculated static permittivity. Bader charges are from critic2, with the smooth valence density summed in the whole density's basins, so they can differ from all-electron ones. The warm-ups start from neutral atoms' density, which in a charged cell draws a harmless warning from VASP's mixer (BRMIX).", "definitions": "A positive shift is to a higher binding energy. It's that between two peaks of one sample, with one Fermi level, in the limit of few defects. A defect that moves the Fermi level also moves all the peaks together, which isn't counted. A charged defect's own potential is counted, with no screening by free carriers or by a nearby defect of the other sign. The initial-state part is from the Kohn–Sham core level in the ground state, and the screening part is the rest, which is negative where the electrons screen the hole better than at the reference. The final state is the one that an SCF with a closed shell reached, and there are no satellites, widths or intensities. Few atoms lie beside a dilute defect, so a shift doesn't show that its peak could be seen. A small v is a vacancy.", "lab_check": "This method missed its lab check, whose mark was a mean miss of 25%. On 36 shifts of a host's atom with one or two known bonds changed, r²SCAN's mean miss was 0.63 eV, or 56% of the measured shifts' mean size (59% in HSE06 and 52% in PBEsol). Of the 34 that were measured at 0.3 eV or more, it gave 33 the right sign and 1 almost no shift, but it gave the smaller shift of Si–H in silicon the wrong sign. All are lines of O, C, Si, Ge or As, so no metal's line was checked, and none was measured at a lone defect in a bulk crystal. They are of the same bond at a surface, at an interface or in a film, where its strain, screening and charge differ. Our shift was too large in 13 of the 14 where our defect was charged (mostly O–H), and too small in 15 of the 22 where it was neutral. On 6 shifts between two forms of a guest, mostly in heavily doped or implanted samples, r²SCAN's mean miss was 2.55 eV (89%), with every sign right. Most of that miss is from two shifts in SiO₂ between forms of opposite charge, which it made about 2.5 times too large.", "known_error": "In our tests in r²SCAN, a cell about twice as large moved 35 shifts at 16 charged defects by a mean 0.02 eV (1.5% of their mean size) and at most 0.08, and 12 shifts at 6 neutral ones by a mean 0.04 eV (6%) and at most 0.15, at a deep defect in silicon. A cutoff of 600 eV with harder PAW files for the light elements moved 20 shifts by a mean 0.01 eV (0.7%). Like atoms' core levels in the perfect cells differ by up to 0.04 eV, and mostly by under 0.01, so a shift of under 0.1 eV means little. Searching 61 defects again, with three times the random moves, found a lower state at 7 of their 183 stable charges (4%).", "notes": ["In our tests on a few gas molecules, this PAW file for Hf, with its frozen core, made Hf 4f shifts from the HfO₂ molecule's line about 0.3 eV (19%) larger than all-electron ΔSCF's in PySCF."], "lines": [{"line": "F 1s", "atom": "F1", "which": "the defect's own F", "neighbours_in_r²SCAN": "1 Si at 1.62 Å and 1 Hf at 2.40 Å", "Bader_charge_in_r²SCAN_e": -0.84, "against": "the line of F_O(+1) in the same crystal", "shift_eV": {"r²SCAN": -2.21, "HSE06": -2.21, "PBEsol": -2.1}, "agreement_between_methods": "The three methods agree on the sign. They span 0.11 eV, or 5% of their mean size.", "parts_in_r²SCAN_eV": {"initial_state": -2.31, "screening": 0.1}, "alignment_and_images_included_in_r²SCAN_eV": -1.24, "reference_sites_in_r²SCAN": [{"neighbours": "1 Si at 1.68 Å and 2 Hf at 2.28 to 2.52 Å", "Bader_charge_e": -0.86}]}, {"line": "Hf 4f", "atom": "Hf6", "which": "the Hf whose bonds the defect changes most, or one of several such, which is on or near a site of its own, 2.4 Å from the nearest part of the defect", "neighbours_in_r²SCAN": "7 O at 1.96 to 2.33 Å and 1 F at 2.40 Å", "Bader_charge_in_r²SCAN_e": 2.72, "against": "the line of Hf in the perfect crystal", "shift_eV": {"r²SCAN": -0.72, "HSE06": -0.71, "PBEsol": -0.7}, "agreement_between_methods": "The three methods agree on the sign. They span 0.02 eV, or 3% of their mean size.", "parts_in_r²SCAN_eV": {"initial_state": -0.76, "screening": 0.04}, "alignment_and_images_included_in_r²SCAN_eV": -0.94, "reference_sites_in_r²SCAN": [{"neighbours": "8 O at 2.12 to 2.26 Å", "Bader_charge_e": 2.74}]}, {"line": "O 1s", "atom": "O4", "which": "the O whose bonds the defect changes most, or one of several such, which is on or near a site of its own, 2.2 Å from the nearest part of the defect", "neighbours_in_r²SCAN": "1 Si at 1.58 Å and 1 Hf at 2.05 Å", "Bader_charge_in_r²SCAN_e": -1.44, "against": "the line of O in the perfect crystal", "shift_eV": {"r²SCAN": -2.19, "HSE06": -2.22, "PBEsol": -2.11}, "agreement_between_methods": "The three methods agree on the sign. They span 0.11 eV, or 5% of their mean size.", "parts_in_r²SCAN_eV": {"initial_state": -2.22, "screening": 0.03}, "alignment_and_images_included_in_r²SCAN_eV": -0.93, "reference_sites_in_r²SCAN": [{"neighbours": "1 Si at 1.62 Å and 2 Hf at 2.12 to 2.26 Å", "Bader_charge_e": -1.48}]}], "structure_in_r²SCAN": {"shape": "One F lies on a 3-fold site of O, with 1 Si at 1.62 Å and 1 Hf at 2.40 Å. An 8-fold site of Hf is empty, 2.15 Å from the F.", "largest_force_eV_per_Å": 0.03, "triplet_above_the_closed_shell_at_this_structure_and_k_point_eV": 5.74, "nearest_and_most_shifted_atoms": {"columns": "atom, x, y and z (Å from the defect's middle), Bader charge (e), and initial-state shift (eV; F 1s, Hf 4f, O 1s and Si 2p) from its own site in the perfect crystal, or for one of the defect's own atoms from its reference", "rows": ["F1 -1.042 -0.002 0.263 -0.84 -2.31", "Si2 -2.306 0.001 1.282 +3.19 -0.10", "O3 1.028 -2.171 -0.630 -1.45 -2.19", "O4 3.217 0.001 0.113 -1.44 -2.22", "O5 1.019 2.178 -0.636 -1.45 -2.19", "Hf6 -2.212 0.005 -1.832 +2.72 -0.76", "O7 -3.438 0.002 0.147 -1.50 -0.44", "O8 -0.315 0.006 -2.339 -1.44 -1.69", "O9 2.373 0.002 -2.412 -1.45 -1.96", "O10 1.014 1.343 1.888 -1.46 -1.95", "O11 1.007 -1.337 1.890 -1.46 -1.95", "O12 -2.243 1.226 2.314 -1.49 -0.47", "O13 -2.251 -1.221 2.321 -1.49 -0.44", "O14 -2.231 -2.051 -1.333 -1.49 -0.59", "O15 -2.232 2.060 -1.333 -1.49 -0.59", "Si16 1.016 0.006 -3.216 +3.19 -1.32", "Si17 1.037 0.003 2.725 +3.19 -1.45"]}, "references": {"F_O(+1)": "One F lies on a 3-fold site of O, with 1 Si at 1.68 Å and 2 Hf at 2.28 to 2.52 Å."}, "primitive_cell_Å": ["3.2906 3.2906 2.9854", "-3.2906 -3.2906 2.9854", "3.2906 -3.2906 -2.9854"], "supercell_matrix": [[3, 1, 1], [-1, 0, 2], [-2, -3, -2]], "nearest_image_Å": 13.7}, "run_times": ["r²SCAN relaxation in VASP, with core levels and a triplet's single point, 2 runs (179 to 180 atoms): 1,706 to 2,757 s each on 16 vCPUs (AMD EPYC).", "r²SCAN relaxation of the perfect cell in VASP, with core levels (180 atoms): 632 s on 16 vCPUs (AMD EPYC).", "r²SCAN single point in VASP, and its Bader charges in critic2, 3 runs (179 to 180 atoms): 324 to 538 s each on 16 vCPUs (AMD EPYC, Intel Xeon).", "r²SCAN single points without a core hole and with each, in VASP, from a semilocal warm-up, 4 runs (179 to 180 atoms): 662 to 1,406 s each on 16 vCPUs (AMD EPYC, Intel Xeon).", "HSE06 single point without a core hole, in VASP, from a semilocal warm-up, 3 runs (179 to 180 atoms): 2,111 to 2,908 s each on 16 vCPUs (AMD EPYC).", "HSE06 single point with a core hole, in VASP, from a semilocal warm-up, 6 runs (179 to 180 atoms): 2,060 to 3,830 s each on 16 vCPUs (AMD EPYC, Intel Xeon).", "PBEsol single points without a core hole and with each, in VASP, from a semilocal warm-up, 4 runs (179 to 180 atoms): 298 to 1,509 s each on 16 vCPUs (AMD EPYC).", "PBEsol single point without a core hole, in VASP, from a semilocal warm-up (180 atoms): 259 s on 16 vCPUs (AMD EPYC)."]}